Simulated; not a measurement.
{"formula": "Ni12Sn3Sb", "space_group": "P4/mmm", "property": "relaxed structure and formation energy", "method": {"name": "r²SCAN", "program": "dft", "known_error": "On alloys and other crystals with few anions or none in our tests, it missed measured formation enthalpies by 0.05 eV per atom and volumes by 1.5% on average. Its competing phases and elements may have used any of our builds. Put on one zero, their energies agreed within 0.13 meV per atom in nine of ten, but about one magnetic run in fifty ended in another state."}, "notes": ["A learned potential took the relaxation's first steps, and DFT finished it. No distortion of lower symmetry was looked for, except any that an order of spins or orbitals brings, so the crystal may be unstable against one.", "The values with spin–orbit coupling rest on a further run, with no atom moved. All the others leave it out.", "The hull is built from a list of measured and predicted phases of these elements, in the same method. Most of those were relaxed by a learned potential and then loosely by DFT, which in a few left the potential's cell as it was.", "In our tests the cohesive energies of 22 transition metals missed by 0.4 eV per atom on average, and a compound carries its elements' errors in proportion.", "The states at the Fermi level are averaged over about 0.1 eV.", "A label such as Ni1 counts that element's sites, in the structure's order.", "The formation energy is relative to ferromagnetic fcc Ni, grey Sn and rhombohedral Sb.", "Our list of phases has no other structure of this formula, so none was compared.", "r²SCAN puts grey tin, the reference for Sn, about 0.1 eV per atom too far below white tin, the metal (against the real difference in Mehl et al., arXiv:2010.07168). So a metal's formation energy can be about 0.1 eV too high for each Sn atom, as our fit to measured intermetallics also finds, with a wide scatter. That changes its energy above the hull only where elemental Sn is a competing phase."], "structure": {"cell": {"a": 3.689, "c": 14.746}, "sites": [["Ni", "1a", 0, 0, 0], ["Ni", "1b", 0, 0, 0.5], ["Ni", "2g", 0, 0, 0.2514], ["Ni", "4i", 0, 0.5, 0.1251], ["Ni", "4i", 0, 0.5, 0.3761], ["Sn", "1c", 0.5, 0.5, 0], ["Sn", "2h", 0.5, 0.5, 0.2491], ["Sb", "1d", 0.5, 0.5, 0.5]], "relaxed_in": "r²SCAN", "before_relaxation": {"source": "a calculated one from the Alexandria database", "space_group": "P4/mmm", "cell": {"a": 3.731, "c": 14.925}, "sites": [["Ni", "1a", 0, 0, 0], ["Ni", "1b", 0, 0, 0.5], ["Ni", "2g", 0, 0, 0.2514], ["Ni", "4i", 0, 0.5, 0.1253], ["Ni", "4i", 0, 0.5, 0.3763], ["Sn", "1c", 0.5, 0.5, 0], ["Sn", "2h", 0.5, 0.5, 0.2494], ["Sb", "1d", 0.5, 0.5, 0.5]]}}, "values": {"formation_energy_eV_per_atom": -0.127, "energy_above_hull_meV_per_atom": 5, "cohesive_energy_eV_per_atom": 4.39, "band_gap_eV": 0.0, "states_at_fermi_level_per_eV_per_atom": 0.27, "unenhanced_sommerfeld_coefficient_mJ_per_K2_per_mol_of_atoms": 0.64, "density_g_per_cm3": 9.78, "volume_Å3_per_atom": 12.54, "magnetic_order": "none", "formation_energy_with_spin_orbit_eV_per_atom": -0.126, "band_gap_with_spin_orbit_eV": 0.0, "states_at_fermi_level_with_spin_orbit_per_eV_per_atom": 0.27, "dimensions_of_bonding": 3, "is_polar": false, "nearest_neighbours_Å": {"Ni–Ni": 2.6, "Ni–Sb": 2.6, "Ni–Sn": 2.6}, "neighbours": {"Ni1, Ni3 and Ni4": "4 Sn at 2.60 to 2.61 Å and 8 Ni at 2.60 to 2.62 Å [cuboctahedron]", "Ni2": "8 Ni at 2.60 Å and 4 Sb at 2.61 Å [cuboctahedron]", "Ni5": "8 Ni (4 at 2.60 and 4 at 2.61 Å), 2 Sb at 2.60 Å and 2 Sn at 2.63 Å [cuboctahedron]", "Sn1 and Sn2": "12 Ni at 2.60 to 2.63 Å [cuboctahedron]", "Sb": "12 Ni (8 at 2.60 and 4 at 2.61 Å) [cuboctahedron]"}, "shortest_distances_of_other_pairs_Å": {"Sn–Sn": 3.67, "Sb–Sb": 3.69, "Sn–Sb": 3.7}, "lowest_mixture_of_other_formulas": [{"formula": "Ni3Sn2", "space_group": "Pnma", "share_of_atoms": 0.469, "formation_energy_eV_per_atom": -0.215, "structure_is_from": "the Materials Project"}, {"formula": "Ni", "share_of_atoms": 0.406}, {"formula": "NiSb", "space_group": "P6_3/mmc", "share_of_atoms": 0.125, "formation_energy_eV_per_atom": -0.255, "structure_is_from": "the Materials Project"}], "energy_above_that_mixture_meV_per_atom": 5}, "notes_on_the_results": {"notes": ["The relaxed crystal is itself among the listed phases, one from Alexandria.", "No lower state came from starting with parallel spins."]}, "run_times": {"relaxation_and_ground_state": ["The learned potential PET-OMat, first guess at the structure, which DFT may not use (16 atoms): 7 s on 4 vCPUs (AMD EPYC).", "r²SCAN single point, 4 runs (16 atoms): from 8 s (196 k-points, light settings) to 24 s (196 k-points, spin-polarised, light settings) on 4 vCPUs (AMD EPYC), summing to 61 s.", "r²SCAN single point (16 atoms, 1,014 k-points): 19 s on 16 vCPUs (AMD EPYC).", "r²SCAN relaxation (16 atoms, 196 k-points, 5 steps): 9 s on 16 vCPUs (AMD EPYC).", "r²SCAN single point with band energies (16 atoms, 256 k-points, bands at 123 k-points): 15 s on 16 vCPUs (AMD EPYC).", "r²SCAN single point with density of states (16 atoms, 98 k-points, 784-point k-mesh for the density of states): 13 s on 16 vCPUs (AMD EPYC).", "r²SCAN+SOC single point with density of states (16 atoms, 98 k-points, 784-point k-mesh for the density of states): 42 s on 16 vCPUs (AMD EPYC).", "Together these used 31 vCPU-minutes."]}}